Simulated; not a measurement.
{"material": "amorphous Zr₃₄La₃₁Mg₂₄Hf₁₁ oxynitride with 12% N", "nominal_atomic_percent": {"Hf": 4.38, "La": 12.33, "Mg": 9.55, "N": 7.23, "O": 53.0, "Zr": 13.52}, "how_its_cells_were_made": "The learned potential PET-MAD-S 1.6 cooled 6 melts of about 101 atoms (starting temperature 4200 to 4500 K) at 92 to 98 K/ps, with its pressure corrected to DFT's, to 45% of their starting temperature, and then to 300 K in a few ps. VASP, in r²SCAN+rVV10 without spin, then relaxed each glass's atoms and volume at 0 K. Springs kept the hot anions from pairing. So fast a quench leaves more disorder than a real glass has, and the composition may really crystallise or unmix.", "cell": "Number 1 of 6. One cell's values scatter about the glass's.", "atoms_in_the_cell": {"Hf": 4, "La": 13, "Mg": 10, "N": 7, "O": 55, "Zr": 14}, "structure": {"method": "A learned potential's quench, last relaxed in r²SCAN+rVV10 by our DFT code.", "cubic_cell_side_angstrom": 11.347, "positions_angstrom": {"Hf": [[3.14, 2.27, 3.15], [6.31, 2.96, 3.63], [1.53, 10.83, 9.57], [0.75, 1.55, 0.87]], "La": [[5.75, 7.05, 8.6], [5.02, 10.81, 8.7], [4.18, 2.43, 6.88], [2.7, 8.63, 6.88], [9.82, 1.38, 3.82], [7.1, 9.02, 6.13], [5.95, 5.61, 1.33], [0.77, 5.2, 2.54], [8.83, 6.04, 3.68], [4.3, 5.66, 4.55], [10.73, 8.09, 8.64], [3.82, 2.69, 10.61], [3.03, 6.66, 10.92]], "Mg": [[8.19, 10.13, 9.37], [10.72, 8.84, 3.82], [1.43, 2.95, 5.5], [1.54, 11.03, 3.86], [0.12, 5.02, 10.58], [6.95, 0.69, 1.45], [0.81, 2.94, 9.09], [6.19, 8.7, 0.08], [6.98, 1.47, 10.12], [0.54, 6.79, 5.55]], "N": [[8.48, 5.22, 0.39], [7.75, 2.45, 2.32], [9.08, 5.28, 5.9], [3.03, 1.41, 5.0], [8.64, 0.25, 5.74], [6.38, 2.92, 5.68], [11.29, 6.8, 0.12]], "O": [[3.07, 9.76, 4.91], [1.33, 8.88, 10.09], [8.5, 8.45, 4.19], [2.72, 10.69, 7.98], [3.4, 11.13, 10.45], [10.15, 8.83, 1.65], [8.41, 10.88, 2.42], [0.43, 10.84, 0.34], [3.47, 6.73, 8.6], [9.51, 9.17, 10.52], [1.86, 4.65, 9.7], [8.93, 9.33, 7.59], [4.99, 8.89, 7.25], [8.05, 0.0, 11.11], [6.5, 9.15, 9.6], [10.02, 4.13, 2.83], [9.02, 6.63, 9.51], [3.88, 4.78, 6.69], [6.85, 4.95, 8.5], [11.0, 6.79, 3.79], [11.12, 8.66, 6.01], [3.13, 9.13, 0.95], [1.95, 3.04, 7.54], [4.72, 7.23, 2.83], [7.49, 7.79, 1.37], [8.48, 3.13, 7.52], [0.15, 3.5, 0.52], [4.61, 3.78, 2.9], [10.88, 2.42, 5.67], [2.02, 7.07, 1.82], [1.12, 9.27, 2.88], [7.36, 0.34, 8.54], [10.12, 1.31, 1.26], [1.05, 1.49, 2.89], [11.04, 10.86, 4.54], [5.5, 1.21, 0.19], [5.19, 1.23, 3.2], [4.16, 4.7, 0.22], [5.29, 7.07, 10.99], [11.27, 10.72, 8.25], [3.31, 10.86, 2.83], [2.9, 1.64, 1.15], [2.21, 3.92, 3.86], [5.97, 9.75, 4.21], [1.33, 1.51, 10.18], [5.9, 10.13, 1.37], [1.08, 6.91, 7.54], [5.23, 2.0, 8.89], [2.51, 7.15, 4.76], [8.31, 2.84, 10.54], [6.35, 6.59, 6.21], [6.73, 4.99, 3.87], [5.55, 0.3, 6.4], [0.75, 4.85, 6.15], [10.57, 4.21, 8.93]], "Zr": [[7.3, 9.28, 2.8], [0.84, 8.63, 0.89], [9.64, 10.66, 0.7], [9.28, 7.21, 0.15], [4.09, 11.07, 0.99], [7.19, 4.73, 6.41], [8.51, 4.56, 9.55], [7.44, 1.38, 6.82], [2.21, 5.22, 7.73], [10.29, 3.97, 6.75], [4.48, 11.22, 4.66], [3.07, 8.5, 3.06], [10.31, 10.5, 6.46], [9.15, 3.32, 1.13]]}}, "density": {"method": "The volume that VASP's r²SCAN+rVV10 gave after the learned potential's quench.", "known_error": "It was 4% from the measured density (root mean square) in 45 oxide glasses and dense films.", "g_per_cm3": 5.7}, "thermal_conductivity": {"method": "Calculated by the harmonic theory of Allen and Feldman, in r²SCAN+rVV10 without spin, by our plane-wave PAW DFT code. That relaxed the cell's atoms again at its volume, to 0.003 eV/Å, and found its force constants by perturbation theory, at 500 eV and Γ. They were interpolated to 4×4×4 wavevectors, with the long-ranged forces of the Born charges. A mode's diffusivity sums its couplings to the others by the heat flux, and we gave that sum's delta function a Gaussian's standard deviation of 1 meV, which is four spacings of the lower half of the modes. The modes have Bose–Einstein statistics, and the structure is frozen at every temperature. Anharmonicity, the long free paths of sound waves, any electrons' heat and a film's interfaces are left out.", "known_error": "It usually reads low, and it failed its check on films. For about 55 bulk oxide glasses at room temperature, it gave a median 0.8 of the measured value, and 0.65 to 1.1 for eight in ten. About a quarter of those were measured as diffusivities, which we multiplied by our own heat capacities. For 19 oxide and nitride films the median was 0.8 too, but that range was 0.5 to 1.6, and it predicted the changes between one laboratory's films no better than assuming none. In–Zn and In–Ga–Zn oxides read 0.45 to 0.75, and no oxide of Hf or Zr could be checked. Other temperatures are nearly unchecked, and the cold values can be much lower still, as Si₃N₄'s was at 100 K.", "at_300_k_w_per_m_k": 0.791, "along_x_y_and_z_at_300_k_w_per_m_k": [0.809, 0.798, 0.767], "by_temperature_w_per_m_k": {"100 K": 0.394, "150 K": 0.55, "200 K": 0.662, "250 K": 0.739, "300 K": 0.791, "400 K": 0.854, "500 K": 0.888, "600 K": 0.908}}, "dielectric_response": {"method": "Perturbation theory in r²SCAN+rVV10 by our DFT code, on a shifted 2×2×2 mesh, with the ions' part from the harmonic modes at Γ. One soft mode can dominate that part in a cell.", "known_error": "These weren't themselves checked against measurements. In 356 oxide cells both constants were a median 2% above those of a method in VASP, whose static constant erred by about 25% against measured oxides. That one was 1.6 to 1.8 times too high for five of nine films with much La or Zr, and only 0.4 to 0.6 of the four highest measured constants, those of Nb₂O₅, SrTa₂O₆, LaLuO₃ and a bismuth borate.", "electronic_dielectric_constant": 4.38, "static_dielectric_constant": 21.8, "mean_born_charges_e": {"Hf": 4.52, "La": 4.11, "Mg": 2.14, "N": -2.98, "O": -2.49, "Zr": 4.64}}, "run_times": ["r²SCAN+rVV10 relaxation, perturbation theory with a field and Allen–Feldman sums in our DFT code (103 atoms): 988 s on 16 vCPUs (AMD EPYC)."]}